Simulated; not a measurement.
{"formula": "Sc2Ge2O7", "space_group": "Fd-3m", "property": "Seebeck coefficient against doping and temperature", "of": {"carriers": "electrons"}, "method": {"name": "Boltzmann equation at a constant relaxation time, on HSE06's bands with spin–orbit coupling, as our own script fitted them to its levels and r²SCAN's", "program": "The DFT code and BoltzTraP2 26.3.1", "known_error": "In our only tests with gaps over 1 eV in r²SCAN, on three oxides and TiCoSb, whose gaps reach 2.2 eV, it fell short of all 14 measured coefficients, typically by a third."}, "notes": ["BoltzTraP2 interpolated the bands from 84 k-points that symmetry leaves distinct, and misses further points near the edges by about 3 meV.", "Each mass is that of one parabolic band with as many electrons and the same conductivity or Seebeck coefficient.", "While one sign of carrier conducts, the coefficient depends on how the relaxation time changes with energy, and not on its length. The second set of values has scattering in proportion to the density of states, which in doped crystals missed measurements by more, nearly always falling short, and sometimes had the wrong sign.", "Doping only moves the Fermi level in the static crystal's bands, which is crude at 10²¹ per cm³. Phonon drag and polarons are left out, and whether the crystal can be so doped or so heated isn't calculated.", "The remaining notes are on the crystal's structure and ground state.", "The gap in r²SCAN is typically 20 to 30% too narrow, by our tests."], "caution": "Some of these results are doubtful; see the notes after them.", "values": {"net_doping_per_cm3": [1e+18, 1e+19, 1e+20, 1e+21], "seebeck_coefficient_microvolt_per_K": {"300 K": [-710, -512, -315, -135], "600 K": [-789, -591, -393, -199], "900 K": [-834, -635, -437, -241]}, "seebeck_coefficient_with_scattering_by_density_of_states_microvolt_per_K": {"300 K": [-647, -449, -254, -78], "600 K": [-737, -538, -341, -149], "900 K": [-795, -597, -399, -206]}, "conductivity_over_relaxation_time_1e18_per_ohm_m_s": {"300 K": [0.014, 0.14, 1.4, 12], "600 K": [0.0092, 0.092, 0.91, 8.2], "900 K": [0.0064, 0.064, 0.63, 5.9]}, "fermi_level_above_the_conduction_band_bottom_eV": {"300 K": [-0.15, -0.09, -0.03, 0.05], "600 K": [-0.37, -0.25, -0.13, 0.0], "900 K": [-0.61, -0.43, -0.25, -0.07]}, "conductivity_mass_in_electron_masses": {"300 K": [2.0, 2.0, 2.0, 2.3], "600 K": [3.1, 3.1, 3.1, 3.4], "900 K": [4.4, 4.4, 4.5, 4.8]}, "seebeck_mass_in_electron_masses": {"300 K": [5.3, 5.3, 5.3, 5.3], "600 K": [4.9, 4.9, 4.9, 4.8], "900 K": [4.6, 4.6, 4.6, 4.5]}, "highest_power_factor_over_relaxation_time_1e10_W_per_m_K2_s": {"300 K": 23, "600 K": 32, "900 K": 34}, "doping_at_that_power_factor_per_cm3": {"300 K": 7e+20, "600 K": 1e+21, "900 K": 1e+21}, "seebeck_coefficient_at_that_power_factor_microvolt_per_K": {"300 K": -165, "600 K": -199, "900 K": -241}, "gap_of_these_bands_eV": 5.6}, "structure": {"origin_choice": 2, "cell": {"a": 9.607}, "sites": [["Sc", "16c", 0, 0, 0], ["Ge", "16d", 0.5, 0.5, 0.5], ["O", "8a", 0.125, 0.125, 0.125], ["O", "48f", 0.4181, 0.125, 0.125]], "relaxed_in": "r²SCAN", "starting_structure": "a calculated one from the Materials Project"}, "ground_state": {"method": "r²SCAN", "program": "dft", "energy_above_hull_meV_per_atom": 0, "magnetic_order": "none"}, "notes_on_the_results": {"notes": ["The bands are r²SCAN's, corrected by a fit to HSE06's own levels at 33 k-points. Near the edges the fit misses a point that is left out of it by about 4 meV, on average.", "The bands have a gap of 5.60 eV, against a gap of 4.26 eV in r²SCAN with spin–orbit coupling.", "Within 0.3 eV of their bottom, the conduction bands have minima at a point near k = (0.69, 0, 0) (6 valleys), at Γ (one valley, shared by 2 bands, 0.12 eV higher) and at a point near k = (0.31, 0, 0) (6 valleys, 0.28 eV higher). Here k is in the reciprocal axes of the conventional cell. Valleys with a barrier of under 15 meV between them count as one.", "The highest power factor is sought among the dopings of 10¹⁷ to 10²¹ per cm³ that give the coefficient the carriers' own sign, and leave the Fermi level within 0.5 eV of the gap. At 600 and 900 K it is still rising at one of those limits."]}, "run_times": {"this_property": ["r²SCAN+SOC single point with band energies, 6 runs (22 atoms, 4×4×4 k-mesh): from 9 s (bands at 3 k-points) to 37 s (bands at 77 k-points) on 16 vCPUs (AMD EPYC), summing to 92 s.", "Gaussian-process model of a hybrid's correction to the bands, 3 runs: 1 to 2 s each on 4 vCPUs (AMD EPYC), summing to 4 s.", "HSE06+SOC single point with band energies, 3 runs (22 atoms, 16 k-points, light settings): from 83 s (bands at 12 k-points) to 99 s (bands at 9 k-points) on 16 vCPUs (AMD EPYC), summing to 4.6 min.", "BoltzTraP2, band interpolation and Boltzmann transport (22 atoms, 20 bands, 84 irreducible k-points): 9 s on 4 vCPUs (AMD EPYC).", "BoltzTraP2, band interpolation and search for valleys (22 atoms, 20 bands, 84 irreducible k-points): 4 s on 4 vCPUs (AMD EPYC).", "Together these used 99 vCPU-minutes."]}}